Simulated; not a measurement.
{"formula": "NaTi5Se8", "space_group": "C2/m", "property": "surface energy and work function", "of": {"face": "(0 1 0)", "termination": "NaTi5Se8, with NaTi5Se8 at 1.81 Å beneath it as cut"}, "method": {"name": "r²SCAN on a slab", "program": "dft", "known_error": "In our r²SCAN tests on four faces of Fe and Ni, work functions were 0.25 to 1.0 eV too low, and Fe's mean surface energy matched measurement; other magnets' are untested."}, "notes": ["The slab was started in the crystal's magnetic order, and no other was tried at the face.", "The surface stress is rough: in our test on one face of a metal, it went from 0.8 to 1.9 N/m with the mesh and the thickness.", "The moments are sizes, for each element's outermost atoms, however deep those lie. Each is within a sphere whose radius is about 0.4 of its atom's shortest bond, so a change in that bond at the face changes the value by that alone.", "The slab is bare and stoichiometric. A learned potential (PET-OMat) chose its cut and starting positions, from which r²SCAN relaxed it, with its middle held. A reconstruction may have been missed, and no other thickness was tried.", "The remaining notes are on the crystal's structure and ground state.", "Without a U, r²SCAN can turn an insulating sulfide or selenide with moments into a metal, as r²SCAN did GaV₄S₈ in our tests, though most such metals had no gap in HSE06 either.", "r²SCAN can give a metal moments that are too large, or that the real one lacks, and can choose the wrong order."], "caution": "Some of these results are doubtful; see the notes after them.", "structure": {"cell": {"a": 18.872, "b": 3.623, "c": 9.08, "beta": 104.78}, "sites": [["Na", "2a", 0, 0, 0], ["Ti", "2d", 0, 0.5, 0.5], ["Ti", "4i", 0.1488, 0, 0.4812], ["Ti", "4i", 0.2097, 0, 0.8523], ["Se", "4i", 0.0748, 0, 0.6714], ["Se", "4i", 0.2616, 0, 0.3446], ["Se", "4i", 0.3403, 0, 0.0037], ["Se", "4i", 0.4185, 0, 0.6944]], "relaxed_in": "r²SCAN", "starting_structure": "a calculated one from the Materials Project", "slab": {"atoms": 84, "thickness_A": 10.9, "surface_cell": {"a": 9.08, "b": 18.74, "gamma": 76.8}}}, "values": {"surface_energy_J_per_m2": 0.64, "work_function_eV": 4.42, "tensile_surface_stress_averaged_over_directions_N_per_m": -0.1, "outer_atoms_move_out_from_slab_middle_A": {"Se": {"least": 0.06, "greatest": 0.44}, "Ti": {"least": -0.62, "greatest": -0.37}, "Na": -0.35}, "moment_within_spheres_of_topmost_atoms_μB": {"Ti": 0.64}, "their_moment_within_spheres_in_the_crystal_μB": {"Ti": 0.64}}, "ground_state": {"method": "r²SCAN", "program": "dft", "energy_above_hull_meV_per_atom": 16, "magnetic_order": "ferromagnetic", "kind_of_order_is_decided_in_this_method": false}, "notes_on_the_results": {"notes": ["Relaxing moves Na atoms by up to 1.8 Å, so the values are of a face that has rearranged, and may no longer end as it was cut.", "The cut breaks 12.1 Ti–Se (2.53 to 2.70 Å), 4.8 Na–Se (3.34 to 3.52 Å) and 3.6 Ti–Ti (3.27 to 3.38 Å) bonds per nm², for the two new faces together.", "The remaining notes are on the crystal's structure and ground state.", "The magnetic order is undecided, since the lowest states are too close to rank with confidence."]}, "run_times": {"this_property": ["The learned potential PET-OMat, first guess at the structure, which DFT may not use (14 atoms): 10 s on 4 vCPUs (Intel Xeon).", "The learned potential PET-OMat, screening and relaxations of candidate slabs, 3 runs (at most 96 atoms): from 66 s (1 face) to 7.7 min (16 faces) on 16 vCPUs, summing to 10 min.", "r²SCAN relaxation in a fixed cell, 3 runs (spin-polarised, cell with vacuum): from 75 s (28 atoms, 40 k-points, 6 steps) to 3.9 min (84 atoms, 8 k-points, 7 steps) on 16 vCPUs (AMD EPYC), summing to 8.4 min.", "r²SCAN single point, 6 runs (spin-polarised): from 62 s (14 atoms, 648 k-points) to 7.6 min (84 atoms, 18 k-points, cell with vacuum) on 16 vCPUs, summing to 17 min.", "Together these used 9.5 vCPU-hours.", "These runs were for 3 cuts of its faces together."]}}